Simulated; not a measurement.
{"formula": "Mg2SiO4", "space_group": "I-42d", "property": "piezoelectric response", "method": {"name": "r²SCAN, from the Berry phases and stresses of strained cells, the Born charges and the vibrations at Γ, at 0 K", "program": "dft", "known_error": "In our tests of r²SCAN on three crystals like wurtzite, d₃₃ was 2 to 20% from the measured one, and a soft crystal's coefficients, or those whose electrons' and atoms' parts largely cancel, can be much further off."}, "notes": ["The coefficients are the independent ones of one domain, in Voigt's notation, with x along a and y in the plane of a and b. e is for a held strain, and d for a free crystal. Both change sign in the inverted crystal.", "The remaining notes are on the crystal's structure and ground state.", "The gap in r²SCAN is typically 20 to 30% too narrow, by our tests."], "structure": {"cell": {"a": 6.933, "c": 6.442}, "sites": [["Mg", "8d", 0.3146, 0.25, 0.125], ["Si", "4a", 0, 0, 0], ["O", "16e", 0.016, 0.1992, 0.8652]], "relaxed_in": "r²SCAN", "starting_structure": "a calculated one from the Alexandria database"}, "values": {"largest_longitudinal_e_C_per_m2": 0.89, "largest_longitudinal_d_pC_per_N": 9.6, "largest_shear_d_pC_per_N": 29.4, "size_of_hydrostatic_d_pC_per_N": 0.0, "largest_longitudinal_g_mV_m_per_N": 99.2, "largest_thickness_coupling_k2_percent": 7.4, "largest_shear_thickness_coupling_k2_percent": 16.1, "largest_clamped_film_e31f_C_per_m2": 1.24, "largest_harvesting_figure_GPa": 19.0, "e_C_per_m2": {"e14": 0.62, "e36": 1.09}, "d_pC_per_N": {"d14": 10.2, "d36": 29.4}, "elastic_constants_GPa": {"C11": 122, "C12": 82.9, "C13": 21.5, "C33": 66.9, "C44": 60.5, "C66": 37.2}}, "ground_state": {"method": "r²SCAN", "program": "dft", "energy_above_hull_meV_per_atom": 59, "magnetic_order": "none"}, "notes_on_the_results": {"notes": ["The longitudinal e is largest in size along (x, y, z) = (0.58, 0.58, 0.58), at +0.89 C/m². Of that, +0.02 comes from the electrons with the atoms held, and +0.87 from the atoms' shifts, to which the vibration at 189 cm⁻¹ (62% Mg and 30% O, by kinetic energy) gives +0.44.", "A plate's most nearly longitudinal thickness vibration has a coupling k² of up to 7.4%, with the plate's normal along (x, y, z) = (0.51, 0.51, 0.69). Along it, the static permittivity with the cell held is 8.9, and the stiffness against stretching is 125 GPa. A shear thickness vibration's k² is up to 16.1%, with the normal along (x, y, z) = (0.73, 0.00, 0.69). Its motion is along (x, y, z) = (0.00, 1.00, 0.00), with an e of 0.85 C/m² in size and a stiffness at zero field of 48.2 GPa. The static permittivity along that normal is 8.9.", "In a film that its substrate holds in the plane, the transverse coefficient e₃₁,f, which is the charge on its faces for a stretch in the plane, is up to 1.24 C/m² in size, with the film's normal along (x, y, z) = (0.40, 0.40, 0.83). With that normal, e₃₁,f is −1.24 C/m² for a stretch along (x, y, z) = (0.71, −0.71, 0.00), against +0.18 for one across that. Of the −1.24, −0.04 comes from the electrons with the atoms held, and −1.20 from the atoms' shifts, which follow the vibration at 189 cm⁻¹ (62% Mg and 30% O, by kinetic energy). The harvesting figure e₃₁,f²/ε is up to 19.0 GPa, with the normal along (x, y, z) = (0.35, 0.35, 0.87), where e₃₁,f is 1.23 C/m² in size and the film's relative permittivity is 9.0.", "In size, the largest longitudinal d is 9.6 pC/N, along (x, y, z) = (0.58, 0.58, 0.58). The largest voltage coefficient g of a plate with electrodes on its faces, which is d over the free crystal's permittivity, both along its normal, is 99.2 mV m/N, along (x, y, z) = (0.58, 0.58, 0.57). The largest shear coefficient of any cut is 29.4 pC/N in size, with the field along c, and the shear in the plane normal to the field. The crystal isn't polar, so an equal pressure on all sides gives no polarisation.", "The remaining notes are on the crystal's structure and ground state.", "The crystal lies 59 meV per atom above another structure of this formula, a measured one (COD 9014297) in space group Pnma."]}, "run_times": {"this_property": ["r²SCAN DFPT Γ-point phonons, permittivity and Born charges with their ground state (14 atoms, 4×4×4 k-mesh, further k-points of its own for the field's response): 32 s on 16 vCPUs (Intel Xeon).", "r²SCAN single point with Berry-phase polarisation, 5 runs (14 atoms, 5×5×5 k-mesh): 12 to 19 s each on 4 vCPUs (Intel Xeon), summing to 78 s.", "Together these used 14 vCPU-minutes."]}}